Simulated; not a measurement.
{"formula": "LuTaO4", "space_group": "P2/c", "property": "large polarons", "method": {"name": "r²SCAN, by Fröhlich's model and Feynman's solution of it, from the band masses, the Born charges and the vibrations at Γ", "program": "dft", "known_error": "In our tests on six simple semiconductors and halides, the electrons' coupling lay within 20% of the value that follows from measurements in five (listed by Devreese, arXiv:cond-mat/0004497) and was half of it in CuCl (whose measured phonon we took from memory), and holes, edges of d or f bands and compounds of Pb, Bi or Po weren't tested."}, "notes": ["Spin–orbit coupling is left out. Where an edge is made of the levels of Ta, other than s levels, it can change that carrier's mass severalfold, and the other values change with the mass.", "r²SCAN puts lutetium's filled 4f level too high, which may make the holes too heavy. In our tests on 66 wide-gap oxides of Lu, their conductivity mass in r²SCAN was typically 1.5 times that on HSE06's bands, and in 20 it was over twice that.", "Masses are in electron masses, at the polar phonons' energy from each band edge, and α is the Fröhlich coupling. The model leaves out short-range forces, which can trap a carrier whatever its α.", "Here k is in the reciprocal vectors of the cell that is given.", "The remaining notes are on the crystal's structure and ground state.", "In a wide-gap oxide of Ti, V, Nb, Ta, Mo or W, the gap in r²SCAN is typically 0 to 15% below the measured edge of absorption, by our tests.", "With spin–orbit coupling a gap in r²SCAN is usually too narrow, so it needn't be nearer the real one than the gap without."], "caution": "Some of these results are doubtful; see the notes after them.", "values": {"electron_frohlich_coupling": 3.75, "electron_polaron_binding_meV": 263, "electron_polaron_mass_m_e": 5.6, "hole_frohlich_coupling": 4.0, "hole_polaron_binding_meV": 282, "hole_polaron_mass_m_e": 7.7, "mean_longitudinal_polar_phonon_meV": 67}, "structure": {"cell": {"a": 5.054, "b": 5.428, "c": 5.232, "beta": 96.04}, "sites": [["Lu", "2e", 0, 0.2309, 0.25], ["Ta", "2f", 0.5, 0.6967, 0.25], ["O", "4g", 0.2476, 0.0833, 0.595], ["O", "4g", 0.267, 0.4326, -0.0008]], "relaxed_in": "r²SCAN", "starting_structure": "a calculated one from the Materials Project"}, "ground_state": {"method": "r²SCAN", "program": "dft", "energy_above_hull_meV_per_atom": 0, "magnetic_order": "none"}, "notes_on_the_results": {"notes": ["ε∞ is 4.40 and ε₀ is 18.1, and 1/ε∞ − 1/ε₀, as a mean over directions, is 0.170. The longitudinal polar modes that screen most lie between 28 and 102 meV. One mean stands for them only roughly.", "Electrons, at a point near k = (0.32, 0.5, 0.35): the conductivity mass is 2.3, and α uses ⟨√m⟩² = 2.2. Summed over the polar modes, α is 3.75, and with a mean phonon of 67 meV the length √(ħ/2mω) is 5.1 Å. The polaron is bound by 263 meV, and its mass is 5.6. So heavy a carrier, with so short a length, may really be a small polaron, which this model doesn't describe.", "Holes, at Γ: the conductivity mass is 2.8, and α uses ⟨√m⟩² = 2.5, over 2 bands. Summed over the polar modes, α is 4.00, and with a mean phonon of 66 meV the length √(ħ/2mω) is 4.8 Å. The polaron is bound by 282 meV, and its mass is 7.7. The bands' mixing, which is left out, would make the polaron heavier. By direction and band, the masses run from about 0.81 to 5.2 or more, so one mass stands for them only roughly. So heavy a carrier, with so short a length, may really be a small polaron, which this model doesn't describe.", "Each band within 0.12 eV of an edge is calculated out to 0.4 Å⁻¹ from it, and interpolated smoothly between the calculated directions. The conductivity mass is from the carriers' mean squared speed in those bands, by Boltzmann's weights. Their kT is set to two fifths of the phonons' energy, so that a parabolic band's current would be carried at that energy.", "For the coupling and the range of masses, a band is taken as a parabola in each direction, which understates α and the polaron's mass where it flattens further out. Where it doesn't reach the phonons' energy, the parabola is fitted where it comes nearest to that, and is rough. In the coupling, a split-off band counts by its Boltzmann factor at 300 K, or is left out if it's over 0.04 eV away and flat in some direction. A polaron's mass is the conductivity mass times the factor that Feynman's whole solution gives for the ellipsoid that best fits its band."]}, "run_times": {"this_property": ["r²SCAN DFPT Γ-point phonons, permittivity and Born charges with their ground state (12 atoms, 72 k-points, 288-point k-mesh for the field's response in a reduced basis): 5.5 min on 16 vCPUs (AMD EPYC).", "r²SCAN single point with band energies (12 atoms, 72 k-points, bands at 197 k-points): 8 s on 16 vCPUs (AMD EPYC).", "r²SCAN single point with band energies, 2 runs (12 atoms, 72 k-points): 11 s (bands at 1 k-point) and 23 s (bands at 105 k-points) on 4 vCPUs (AMD EPYC).", "Together these used 93 vCPU-minutes."]}}